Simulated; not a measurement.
{"material": "amorphous Tb₂Ti₂O₇ on GaN", "family": "amorphous insulators on GaN and silicon carbide", "design": {"channel": "GaN", "host": "Tb", "guest": "Ti", "share": 0.5, "nitrogen": 0}, "what": "one periodic stack of amorphous Tb₂Ti₂O₇ and GaN(0001), with two interfaces", "formula": "Ga120Tb20Ti20H18N120O79", "method": "Quenched from the melt with the learned potential PET-MAD, and partly relaxed in r²SCAN (our DFT code) with the channel's inner planes held. The barriers use this stack's line-up, HSE06 edges for the channel, and dielectric-dependent PBE0 edges for the vibrating glass. The channel is two mirrored halves, whose backs are capped with hydrogen and face each other across a gap.", "check_against_measurements": {"summary": "Barriers for holes were compared with 18 photoemission values from three groups, mostly of simple oxides on GaN. A change of insulator within one group's values was 0.63 eV off, against 1.03 eV for predicting no change, but among the metal oxides alone it was hardly better than predicting no change. Barriers for electrons failed the same check (1.6 eV off, no better than no change), and oxynitrides, the interface's own dipole and the other properties are unchecked.", "properties": {"barrier for holes": {"bar": "missed, with an error in a change of 0.63 eV, where 0.5 was allowed and predicting no change gives 1.03", "least_change_taken_as_resolved": "0.65 eV"}}, "failed": {"barrier for electrons": "an error in a change of 1.63 eV, against a bar of 0.50 and 1.60 for predicting no change"}}, "known_limit": "Against 12 measured cases on GaN and SiC, ten of this method's conduction edges were within about 0.8 eV, as often high as low. MgO's was about 3 eV too low, and that of an oxide of Al and Ti 1.5 eV too high. So a change in the barrier for electrons between insulators was no better than predicting none. Where our DFT code holds a lanthanide's 4f shell in the core, it uses pslibrary's PAW files with an added f projector. That projector was set by agreement with VASP, so a repeat in VASP isn't wholly independent.", "caveats": ["The learned potential treated Tb as Y. DFT has Tb with its 4f shell in the core, so the edges leave out any 4f levels.", "By our own rule, a cell is partly crystallised if its cations' strongest Bragg peak is over half a perfect crystal's. Glassy ones have 0.15 to 0.4 of it, and some lie between.", "The hybrid's gaps of these glasses can miss those of real films by about 2 eV either way. Silica's is 9.9 eV against a measured 8.9 (Afanas'ev and Stesmans, 2000), and MgO's barriers on GaN are 2.3 eV for holes and 0.1 for electrons, against a measured 1.2 and 2.8 (Supardan and colleagues, 2019)."], "against_photoemission": "This very pair wasn't compared. In the check's TiO₂ on GaN, the insulator's conduction edge over the channel's valence edge is 0.53 eV above one group's measured value, and the barrier for holes is 0.34 eV above one group's measured value. This design may miss by another amount.", "quench_ps": 13.8, "partly_crystallised": false, "strongest_bragg_peak_of_the_cations": 0.185, "barriers_ev": {"electrons": 1.221, "holes": 0.856}, "r2scan_gap_at_one_k_point_ev": 2.391, "largest_force_left_ev_angstrom": 0.094, "structure_from_learned_potential": {"lattice_angstrom": [[9.567, 5.524, 0.0], [-9.567, 5.524, 0.0], [0.0, 0.0, 45.619]], "sites_fractional": [["Ga", 0.0011, 0.4997, 0.6138], ["Ga", 0.1655, 0.8332, 0.6137], ["Ga", 0.9988, 0.0002, 0.6161], ["Ga", 0.1677, 0.3332, 0.6134], ["Ga", 0.3346, 0.6688, 0.6149], ["Ga", 0.3321, 0.1658, 0.6146], ["Ga", 0.4935, 0.4961, 0.6139], ["Ga", 0.6656, 0.8291, 0.6164], ["Ga", 0.4999, 0.0011, 0.6148], ["Ga", 0.6652, 0.3384, 0.6151], ["Ga", 0.834, 0.6662, 0.6163], ["Ga", 0.8309, 0.1671, 0.615], ["N", 0.1678, 0.6669, 0.6006], ["N", 0.3314, 0.9992, 0.6008], ["N", 0.1643, 0.1652, 0.6006], ["N", 0.3304, 0.5018, 0.6001], ["N", 0.5012, 0.8337, 0.6014], ["N", 0.4961, 0.3315, 0.6003], ["N", 0.6656, 0.6615, 0.6015], ["N", 0.8324, 0.0003, 0.6018], ["N", 0.6661, 0.17, 0.6012], ["N", 0.8353, 0.5016, 0.6009], ["N", 0.9978, 0.8339, 0.6017], ["N", 0.9997, 0.3324, 0.6011], ["Ga", 0.1672, 0.6666, 0.5579], ["Ga", 0.3333, 0.0001, 0.558], ["Ga", 0.1661, 0.166, 0.558], ["Ga", 0.333, 0.5005, 0.5576], ["Ga", 0.5007, 0.8335, 0.5585], ["Ga", 0.4994, 0.3329, 0.5579], ["Ga", 0.667, 0.6662, 0.5586], ["Ga", 0.8334, 1.0, 0.5587], ["Ga", 0.6667, 0.1673, 0.5584], ["Ga", 0.8332, 0.5003, 0.5582], ["Ga", 0.9992, 0.8334, 0.5584], ["Ga", 0.9997, 0.3329, 0.558], ["N", 0.0, 0.5, 0.5441], ["N", 0.1667, 0.8333, 0.5441], ["N", 0.0, 0.0, 0.5441], ["N", 0.1667, 0.3333, 0.5441], ["N", 0.3333, 0.6667, 0.5441], ["N", 0.3333, 0.1667, 0.5441], ["N", 0.5, 0.5, 0.5441], ["N", 0.6667, 0.8333, 0.5441], ["N", 0.5, 0.0, 0.5441], ["N", 0.6667, 0.3333, 0.5441], ["N", 0.8333, 0.6667, 0.5441], ["N", 0.8333, 0.1667, 0.5441], ["Ga", 0.0, 0.5, 0.5012], ["Ga", 0.1667, 0.8333, 0.5012], ["Ga", 0.0, 0.0, 0.5012], ["Ga", 0.1667, 0.3333, 0.5012], ["Ga", 0.3333, 0.6667, 0.5012], ["Ga", 0.3333, 0.1667, 0.5012], ["Ga", 0.5, 0.5, 0.5012], ["Ga", 0.6667, 0.8333, 0.5012], ["Ga", 0.5, 0.0, 0.5012], ["Ga", 0.6667, 0.3333, 0.5012], ["Ga", 0.8333, 0.6667, 0.5012], ["Ga", 0.8333, 0.1667, 0.5012], ["N", 0.1667, 0.6667, 0.4871], ["N", 0.3333, 1.0, 0.4871], ["N", 0.1667, 0.1667, 0.4871], ["N", 0.3333, 0.5, 0.4871], ["N", 0.5, 0.8333, 0.4871], ["N", 0.5, 0.3333, 0.4871], ["N", 0.6667, 0.6667, 0.4871], ["N", 0.8333, 1.0, 0.4871], ["N", 0.6667, 0.1667, 0.4871], ["N", 0.8333, 0.5, 0.4871], ["N", 0.0, 0.8333, 0.4871], ["N", 1.0, 0.3333, 0.4871], ["Ga", 0.1667, 0.6667, 0.4442], ["Ga", 0.3333, 1.0, 0.4442], ["Ga", 0.1667, 0.1667, 0.4442], ["Ga", 0.3333, 0.5, 0.4442], ["Ga", 0.5, 0.8333, 0.4442], ["Ga", 0.5, 0.3333, 0.4442], ["Ga", 0.6667, 0.6667, 0.4442], ["Ga", 0.8333, 1.0, 0.4442], ["Ga", 0.6667, 0.1667, 0.4442], ["Ga", 0.8333, 0.5, 0.4442], ["Ga", 0.0, 0.8333, 0.4442], ["Ga", 1.0, 0.3333, 0.4442], ["N", 0.0, 0.5, 0.4302], ["N", 0.1667, 0.8333, 0.4302], ["N", 0.0, 0.0, 0.4302], ["N", 0.1667, 0.3333, 0.4302], ["N", 0.3333, 0.6667, 0.4302], ["N", 0.3333, 0.1667, 0.4302], ["N", 0.5, 0.5, 0.4302], ["N", 0.6667, 0.8333, 0.4302], ["N", 0.5, 0.0, 0.4302], ["N", 0.6667, 0.3333, 0.4302], ["N", 0.8333, 0.6667, 0.4302], ["N", 0.8333, 0.1667, 0.4302], ["Ga", 0.0, 0.5, 0.3873], ["Ga", 0.1667, 0.8333, 0.3873], ["Ga", 0.0, 0.0, 0.3873], ["Ga", 0.1667, 0.3333, 0.3873], ["Ga", 0.3333, 0.6667, 0.3873], ["Ga", 0.3333, 0.1667, 0.3873], ["Ga", 0.5, 0.5, 0.3873], ["Ga", 0.6667, 0.8333, 0.3873], ["Ga", 0.5, 0.0, 0.3873], ["Ga", 0.6667, 0.3333, 0.3873], ["Ga", 0.8333, 0.6667, 0.3873], ["Ga", 0.8333, 0.1667, 0.3873], ["N", 0.1667, 0.6667, 0.3733], ["N", 0.3333, 1.0, 0.3733], ["N", 0.1667, 0.1667, 0.3733], ["N", 0.3333, 0.5, 0.3733], ["N", 0.5, 0.8333, 0.3733], ["N", 0.5, 0.3333, 0.3733], ["N", 0.6667, 0.6667, 0.3733], ["N", 0.8333, 1.0, 0.3733], ["N", 0.6667, 0.1667, 0.3733], ["N", 0.8333, 0.5, 0.3733], ["N", 0.0, 0.8333, 0.3733], ["N", 1.0, 0.3333, 0.3733], ["H", 0.3333, 1.0, 0.3509], ["H", 0.1667, 0.1667, 0.3509], ["H", 0.3333, 0.5, 0.3509], ["H", 0.5, 0.8333, 0.3509], ["H", 0.6667, 0.6667, 0.3509], ["H", 0.6667, 0.1667, 0.3509], ["H", 0.8333, 0.5, 0.3509], ["H", 0.0, 0.8333, 0.3509], ["H", 1.0, 0.3333, 0.3509], ["Ga", 0.0075, 0.5045, 0.0006], ["Ga", 0.1718, 0.8409, 1.0], ["Ga", 0.0076, 0.007, 0.0022], ["Ga", 0.1736, 0.3404, 0.9984], ["Ga", 0.3445, 0.6741, 0.9994], ["Ga", 0.3369, 0.1703, 0.0004], ["Ga", 0.5069, 0.5001, 0.9987], ["Ga", 0.6696, 0.839, 0.0012], ["Ga", 0.5058, 0.0075, 0.0011], ["Ga", 0.678, 0.338, 0.0015], ["Ga", 0.8387, 0.6703, 0.9974], ["Ga", 0.8428, 0.1719, 0.9993], ["N", 0.1752, 0.6741, 0.0128], ["N", 0.337, 0.0045, 0.0145], ["N", 0.1739, 0.176, 0.0145], ["N", 0.3413, 0.5055, 0.0131], ["N", 0.5035, 0.8392, 0.0152], ["N", 0.5068, 0.334, 0.014], ["N", 0.6718, 0.67, 0.0126], ["N", 0.8395, 0.0045, 0.0145], ["N", 0.6762, 0.1704, 0.0143], ["N", 0.8418, 0.5076, 0.0143], ["N", 0.0032, 0.8359, 0.0138], ["N", 0.0075, 0.3387, 0.0143], ["Ga", 0.1683, 0.6679, 0.0564], ["Ga", 0.3337, 0.0005, 0.0571], ["Ga", 0.1679, 0.1687, 0.0571], ["Ga", 0.3344, 0.5006, 0.0562], ["Ga", 0.4999, 0.8337, 0.0573], ["Ga", 0.5008, 0.3335, 0.0568], ["Ga", 0.6676, 0.6667, 0.0561], ["Ga", 0.8339, 0.0008, 0.0571], ["Ga", 0.6684, 0.1671, 0.057], ["Ga", 0.8348, 0.5018, 0.0568], ["Ga", 0.9999, 0.8327, 0.0567], ["Ga", 0.0012, 0.3338, 0.0567], ["N", 0.0, 0.5, 0.071], ["N", 0.1667, 0.8333, 0.071], ["N", 0.0, 0.0, 0.071], ["N", 0.1667, 0.3333, 0.071], ["N", 0.3333, 0.6667, 0.071], ["N", 0.3333, 0.1667, 0.071], ["N", 0.5, 0.5, 0.071], ["N", 0.6667, 0.8333, 0.071], ["N", 0.5, 0.0, 0.071], ["N", 0.6667, 0.3333, 0.071], ["N", 0.8333, 0.6667, 0.071], ["N", 0.8333, 0.1667, 0.071], ["Ga", 0.0, 0.5, 0.1139], ["Ga", 0.1667, 0.8333, 0.1139], ["Ga", 0.0, 0.0, 0.1139], ["Ga", 0.1667, 0.3333, 0.1139], ["Ga", 0.3333, 0.6667, 0.1139], ["Ga", 0.3333, 0.1667, 0.1139], ["Ga", 0.5, 0.5, 0.1139], ["Ga", 0.6667, 0.8333, 0.1139], ["Ga", 0.5, 0.0, 0.1139], ["Ga", 0.6667, 0.3333, 0.1139], ["Ga", 0.8333, 0.6667, 0.1139], ["Ga", 0.8333, 0.1667, 0.1139], ["N", 0.1667, 0.6667, 0.1279], ["N", 0.3333, 1.0, 0.1279], ["N", 0.1667, 0.1667, 0.1279], ["N", 0.3333, 0.5, 0.1279], ["N", 0.5, 0.8333, 0.1279], ["N", 0.5, 0.3333, 0.1279], ["N", 0.6667, 0.6667, 0.1279], ["N", 0.8333, 1.0, 0.1279], ["N", 0.6667, 0.1667, 0.1279], ["N", 0.8333, 0.5, 0.1279], ["N", 0.0, 0.8333, 0.1279], ["N", 1.0, 0.3333, 0.1279], ["Ga", 0.1667, 0.6667, 0.1708], ["Ga", 0.3333, 1.0, 0.1708], ["Ga", 0.1667, 0.1667, 0.1708], ["Ga", 0.3333, 0.5, 0.1708], ["Ga", 0.5, 0.8333, 0.1708], ["Ga", 0.5, 0.3333, 0.1708], ["Ga", 0.6667, 0.6667, 0.1708], ["Ga", 0.8333, 1.0, 0.1708], ["Ga", 0.6667, 0.1667, 0.1708], ["Ga", 0.8333, 0.5, 0.1708], ["Ga", 0.0, 0.8333, 0.1708], ["Ga", 1.0, 0.3333, 0.1708], ["N", 0.0, 0.5, 0.1848], ["N", 0.1667, 0.8333, 0.1848], ["N", 0.0, 0.0, 0.1848], ["N", 0.1667, 0.3333, 0.1848], ["N", 0.3333, 0.6667, 0.1848], ["N", 0.3333, 0.1667, 0.1848], ["N", 0.5, 0.5, 0.1848], ["N", 0.6667, 0.8333, 0.1848], ["N", 0.5, 0.0, 0.1848], ["N", 0.6667, 0.3333, 0.1848], ["N", 0.8333, 0.6667, 0.1848], ["N", 0.8333, 0.1667, 0.1848], ["Ga", 0.0, 0.5, 0.2277], ["Ga", 0.1667, 0.8333, 0.2277], ["Ga", 0.0, 0.0, 0.2277], ["Ga", 0.1667, 0.3333, 0.2277], ["Ga", 0.3333, 0.6667, 0.2277], ["Ga", 0.3333, 0.1667, 0.2277], ["Ga", 0.5, 0.5, 0.2277], ["Ga", 0.6667, 0.8333, 0.2277], ["Ga", 0.5, 0.0, 0.2277], ["Ga", 0.6667, 0.3333, 0.2277], ["Ga", 0.8333, 0.6667, 0.2277], ["Ga", 0.8333, 0.1667, 0.2277], ["N", 0.1667, 0.6667, 0.2418], ["N", 0.3333, 1.0, 0.2418], ["N", 0.1667, 0.1667, 0.2418], ["N", 0.3333, 0.5, 0.2418], ["N", 0.5, 0.8333, 0.2418], ["N", 0.5, 0.3333, 0.2418], ["N", 0.6667, 0.6667, 0.2418], ["N", 0.8333, 1.0, 0.2418], ["N", 0.6667, 0.1667, 0.2418], ["N", 0.8333, 0.5, 0.2418], ["N", 0.0, 0.8333, 0.2418], ["N", 1.0, 0.3333, 0.2418], ["H", 0.3333, 1.0, 0.2641], ["H", 0.1667, 0.1667, 0.2641], ["H", 0.3333, 0.5, 0.2641], ["H", 0.5, 0.8333, 0.2641], ["H", 0.6667, 0.6667, 0.2641], ["H", 0.6667, 0.1667, 0.2641], ["H", 0.8333, 0.5, 0.2641], ["H", 0.0, 0.8333, 0.2641], ["H", 1.0, 0.3333, 0.2641], ["O", 0.6339, 0.985, 0.7084], ["Tb", 0.6269, 0.1891, 0.6826], ["O", 0.7386, 0.8024, 0.7205], ["Tb", 0.9064, 0.1964, 0.8643], ["O", 0.4346, 0.0476, 0.714], ["O", 0.6732, 0.091, 0.858], ["O", 0.4256, 0.326, 0.786], ["O", 0.3663, 0.5486, 0.8319], ["O", 0.5911, 0.3449, 0.7124], ["O", 0.1253, 0.3611, 0.8551], ["O", 0.1163, 0.6996, 0.7063], ["O", 0.1762, 0.863, 0.9582], ["O", 0.0538, 0.4529, 0.806], ["O", 0.0298, 0.0202, 0.9619], ["Ti", 0.1113, 0.633, 0.8132], ["O", 0.4978, 0.4676, 0.9592], ["O", 0.9552, 0.6459, 0.8189], ["Ti", 0.1704, 0.1704, 0.674], ["O", 0.3385, 0.6663, 0.6568], ["Tb", 0.7651, 0.6774, 0.7599], ["O", 0.6963, 0.7367, 0.9154], ["O", 0.3879, 0.8396, 0.9101], ["O", 0.2531, 0.0869, 0.9029], ["O", 0.9903, 0.642, 0.912], ["O", 0.1765, 0.4988, 0.9083], ["Ti", 0.5875, 0.4026, 0.804], ["Tb", 0.8448, 0.2979, 0.7884], ["O", 0.8546, 0.8701, 0.7872], ["O", 0.8879, 0.3572, 0.9124], ["Ti", 0.2451, 0.5335, 0.8673], ["O", 0.2451, 0.1993, 0.7125], ["O", 0.1661, 0.4527, 0.7025], ["Tb", 0.862, 0.8014, 0.8336], ["O", 0.2232, 0.1787, 0.8521], ["O", 0.6617, 0.9768, 0.911], ["O", 0.3036, 0.1602, 0.6547], ["Ti", 0.9829, 0.3304, 0.6801], ["O", 0.0739, 0.8735, 0.8544], ["O", 0.7125, 0.449, 0.7704], ["Tb", 0.19, 0.6954, 0.931], ["O", 0.4724, 0.8874, 0.8228], ["O", 0.6514, 0.3594, 0.6545], ["O", 0.4919, 0.0078, 0.6545], ["O", 0.999, 0.1858, 0.9085], ["O", 0.8874, 0.1853, 0.9597], ["O", 0.833, 0.1838, 0.656], ["Ti", 0.6338, 0.2295, 0.8563], ["Tb", 0.3422, 0.8533, 0.6857], ["Tb", 0.9367, 0.5708, 0.8672], ["O", 0.8216, 0.3568, 0.8527], ["O", 0.013, 0.5024, 0.6554], ["Tb", 0.805, 0.9709, 0.6854], ["O", 0.4747, 0.5842, 0.7043], ["O", 0.6767, 0.2055, 0.7476], ["O", 0.8986, 0.156, 0.7574], ["O", 0.852, 0.6614, 0.9571], ["O", 0.3209, 0.155, 0.9596], ["O", 0.3701, 0.6969, 0.9582], ["Tb", 0.6442, 0.5306, 0.6826], ["O", 0.9268, 0.0017, 0.8609], ["Ti", 0.3374, 0.5236, 0.6771], ["O", 0.1534, 0.8025, 0.6543], ["Ti", 0.9332, 0.0659, 0.7855], ["Ti", 0.1647, 0.0077, 0.9404], ["O", 0.8513, 0.3467, 0.7002], ["Ti", 0.7848, 0.4192, 0.7334], ["O", 0.627, 0.2263, 0.8103], ["O", 0.3868, 0.7567, 0.7231], ["O", 0.4264, 0.6313, 0.8861], ["O", 0.5815, 0.8917, 0.7642], ["O", 0.991, 0.9009, 0.9126], ["O", 0.5439, 0.2163, 0.8913], ["Ti", 0.8292, 0.6961, 0.9166], ["Tb", 0.5228, 0.7296, 0.8036], ["O", 0.414, 0.0919, 0.8442], ["Ti", 0.4625, 0.0383, 0.8109], ["Tb", 0.182, 0.6016, 0.7442], ["Ti", 0.3799, 0.2232, 0.8718], ["O", 0.1701, 0.6415, 0.8543], ["O", 0.912, 0.1643, 0.8149], ["Tb", 0.5207, 0.304, 0.9335], ["O", 0.9954, 0.183, 0.6973], ["O", 0.6561, 0.5925, 0.8104], ["Tb", 0.3745, 0.519, 0.9305], ["O", 0.0125, 0.0179, 0.6575], ["O", 0.5411, 0.3656, 0.8458], ["Ti", 0.5562, 0.0191, 0.7421], ["O", 0.722, 0.4886, 0.9134], ["O", 0.1752, 0.3336, 0.6554], ["O", 0.645, 0.7837, 0.8446], ["O", 0.8041, 0.6624, 0.8714], ["Ti", 0.5257, 0.8971, 0.9396], ["O", 0.8533, 0.6573, 0.6576], ["O", 0.4213, 0.0405, 0.772], ["Ti", 0.012, 0.6555, 0.6741], ["Tb", 0.2117, 0.353, 0.8093], ["Ti", 0.8527, 0.4684, 0.9362], ["Tb", 0.419, 0.2076, 0.7418], ["Ti", 0.5572, 0.7559, 0.7312], ["O", 0.018, 0.5052, 0.9596], ["Tb", 0.533, 0.8725, 0.8713], ["O", 0.5557, 0.6463, 0.7607], ["O", 0.946, 0.4547, 0.7518], ["O", 0.6836, 0.8172, 0.6551], ["Ti", 0.0858, 0.0088, 0.875], ["O", 0.7052, 0.3462, 0.9612], ["O", 0.2313, 0.4492, 0.7654], ["Tb", 0.5735, 0.5714, 0.8659], ["O", 0.4206, 0.3797, 0.8972], ["O", 0.459, 0.4848, 0.6539], ["O", 0.223, 0.7266, 0.7839], ["O", 0.1814, 0.3666, 0.9577], ["Tb", 0.1201, 0.2722, 0.7379], ["O", 0.8216, 0.589, 0.7187], ["O", 0.1192, 0.1551, 0.7795], ["Tb", 0.8439, 0.9812, 0.9315], ["O", 0.6634, 0.8746, 0.9624], ["O", 0.5075, 0.0226, 0.9608], ["Ti", 0.0186, 0.3195, 0.934]]}, "structure_after_r2scan": {"lattice_angstrom": [[9.567, 5.524, 0.0], [-9.567, 5.524, 0.0], [0.0, 0.0, 45.619]], "sites_fractional": [["Ga", 0.0002, 0.4979, 0.6137], ["Ga", 0.1647, 0.8318, 0.6135], ["Ga", 0.9974, 0.999, 0.6159], ["Ga", 0.1667, 0.332, 0.6136], ["Ga", 0.3336, 0.6673, 0.6149], ["Ga", 0.3305, 0.1645, 0.6146], ["Ga", 0.4924, 0.4947, 0.6141], ["Ga", 0.6646, 0.828, 0.6165], ["Ga", 0.499, 1.0, 0.6147], ["Ga", 0.6638, 0.3369, 0.6153], ["Ga", 0.8331, 0.6647, 0.6165], ["Ga", 0.8294, 0.1658, 0.6153], ["N", 0.1669, 0.6654, 0.6005], ["N", 0.3305, 0.9983, 0.6007], ["N", 0.1631, 0.1643, 0.6005], ["N", 0.3296, 0.5005, 0.6002], ["N", 0.5001, 0.8324, 0.6013], ["N", 0.4949, 0.3304, 0.6003], ["N", 0.6651, 0.6604, 0.6017], ["N", 0.8311, 0.9992, 0.6018], ["N", 0.6653, 0.1692, 0.6012], ["N", 0.8346, 0.5005, 0.601], ["N", 0.9968, 0.8327, 0.6017], ["N", 0.9987, 0.3309, 0.6011], ["Ga", 0.1672, 0.6664, 0.5579], ["Ga", 0.3333, 0.0002, 0.558], ["Ga", 0.166, 0.166, 0.558], ["Ga", 0.333, 0.5004, 0.5577], ["Ga", 0.5004, 0.8333, 0.5585], ["Ga", 0.4994, 0.3329, 0.558], ["Ga", 0.6669, 0.666, 0.5587], ["Ga", 0.8331, 0.9999, 0.5588], ["Ga", 0.6666, 0.1673, 0.5584], ["Ga", 0.8332, 0.5003, 0.5583], ["Ga", 0.999, 0.8333, 0.5585], ["Ga", 0.9996, 0.3327, 0.5581], ["N", 0.0, 0.5, 0.5441], ["N", 0.1667, 0.8333, 0.5441], ["N", 0.0, 0.0, 0.5441], ["N", 0.1667, 0.3333, 0.5441], ["N", 0.3333, 0.6667, 0.5441], ["N", 0.3333, 0.1667, 0.5441], ["N", 0.5, 0.5, 0.5441], ["N", 0.6667, 0.8333, 0.5441], ["N", 0.5, 0.0, 0.5441], ["N", 0.6667, 0.3333, 0.5441], ["N", 0.8333, 0.6667, 0.5441], ["N", 0.8333, 0.1667, 0.5441], ["Ga", 0.0, 0.5, 0.5012], ["Ga", 0.1667, 0.8333, 0.5012], ["Ga", 0.0, 0.0, 0.5012], ["Ga", 0.1667, 0.3333, 0.5012], ["Ga", 0.3333, 0.6667, 0.5012], ["Ga", 0.3333, 0.1667, 0.5012], ["Ga", 0.5, 0.5, 0.5012], ["Ga", 0.6667, 0.8333, 0.5012], ["Ga", 0.5, 0.0, 0.5012], ["Ga", 0.6667, 0.3333, 0.5012], ["Ga", 0.8333, 0.6667, 0.5012], ["Ga", 0.8333, 0.1667, 0.5012], ["N", 0.1667, 0.6667, 0.4871], ["N", 0.3333, 1.0, 0.4871], ["N", 0.1667, 0.1667, 0.4871], ["N", 0.3333, 0.5, 0.4871], ["N", 0.5, 0.8333, 0.4871], ["N", 0.5, 0.3333, 0.4871], ["N", 0.6667, 0.6667, 0.4871], ["N", 0.8333, 1.0, 0.4871], ["N", 0.6667, 0.1667, 0.4871], ["N", 0.8333, 0.5, 0.4871], ["N", 0.0, 0.8333, 0.4871], ["N", 1.0, 0.3333, 0.4871], ["Ga", 0.1667, 0.6667, 0.4442], ["Ga", 0.3333, 1.0, 0.4442], ["Ga", 0.1667, 0.1667, 0.4442], ["Ga", 0.3333, 0.5, 0.4442], ["Ga", 0.5, 0.8333, 0.4442], ["Ga", 0.5, 0.3333, 0.4442], ["Ga", 0.6667, 0.6667, 0.4442], ["Ga", 0.8333, 1.0, 0.4442], ["Ga", 0.6667, 0.1667, 0.4442], ["Ga", 0.8333, 0.5, 0.4442], ["Ga", 0.0, 0.8333, 0.4442], ["Ga", 1.0, 0.3333, 0.4442], ["N", 0.0, 0.5, 0.4302], ["N", 0.1667, 0.8333, 0.4302], ["N", 0.0, 0.0, 0.4302], ["N", 0.1667, 0.3333, 0.4302], ["N", 0.3333, 0.6667, 0.4302], ["N", 0.3333, 0.1667, 0.4302], ["N", 0.5, 0.5, 0.4302], ["N", 0.6667, 0.8333, 0.4302], ["N", 0.5, 0.0, 0.4302], ["N", 0.6667, 0.3333, 0.4302], ["N", 0.8333, 0.6667, 0.4302], ["N", 0.8333, 0.1667, 0.4302], ["Ga", 0.0, 0.5, 0.3873], ["Ga", 0.1667, 0.8333, 0.3873], ["Ga", 0.0, 0.0, 0.3873], ["Ga", 0.1667, 0.3333, 0.3873], ["Ga", 0.3333, 0.6667, 0.3873], ["Ga", 0.3333, 0.1667, 0.3873], ["Ga", 0.5, 0.5, 0.3873], ["Ga", 0.6667, 0.8333, 0.3873], ["Ga", 0.5, 0.0, 0.3873], ["Ga", 0.6667, 0.3333, 0.3873], ["Ga", 0.8333, 0.6667, 0.3873], ["Ga", 0.8333, 0.1667, 0.3873], ["N", 0.1667, 0.6667, 0.3733], ["N", 0.3333, 1.0, 0.3733], ["N", 0.1667, 0.1667, 0.3733], ["N", 0.3333, 0.5, 0.3733], ["N", 0.5, 0.8333, 0.3733], ["N", 0.5, 0.3333, 0.3733], ["N", 0.6667, 0.6667, 0.3733], ["N", 0.8333, 1.0, 0.3733], ["N", 0.6667, 0.1667, 0.3733], ["N", 0.8333, 0.5, 0.3733], ["N", 0.0, 0.8333, 0.3733], ["N", 1.0, 0.3333, 0.3733], ["H", 0.3333, 1.0, 0.3509], ["H", 0.1667, 0.1667, 0.3509], ["H", 0.3333, 0.5, 0.3509], ["H", 0.5, 0.8333, 0.3509], ["H", 0.6667, 0.6667, 0.3509], ["H", 0.6667, 0.1667, 0.3509], ["H", 0.8333, 0.5, 0.3509], ["H", 0.0, 0.8333, 0.3509], ["H", 1.0, 0.3333, 0.3509], ["Ga", 0.0014, 0.4996, 0.0001], ["Ga", 0.1675, 0.8373, 0.0003], ["Ga", 0.0026, 0.0034, 0.0025], ["Ga", 0.1705, 0.3378, 0.9992], ["Ga", 0.3403, 0.6715, 0.9995], ["Ga", 0.3314, 0.1659, 0.0004], ["Ga", 0.5031, 0.496, 0.9988], ["Ga", 0.6649, 0.8365, 0.0011], ["Ga", 0.5022, 0.005, 0.0011], ["Ga", 0.6738, 0.3341, 0.0008], ["Ga", 0.8347, 0.6674, 0.9978], ["Ga", 0.8391, 0.1679, 0.9997], ["N", 0.1697, 0.6694, 0.0125], ["N", 0.3332, 0.0011, 0.0146], ["N", 0.1696, 0.1724, 0.0146], ["N", 0.3388, 0.5036, 0.0133], ["N", 0.4994, 0.837, 0.0152], ["N", 0.503, 0.3298, 0.0138], ["N", 0.6677, 0.6675, 0.0126], ["N", 0.835, 0.0007, 0.0148], ["N", 0.6728, 0.1677, 0.0143], ["N", 0.8373, 0.5038, 0.014], ["N", 0.9998, 0.8329, 0.0141], ["N", 0.004, 0.3361, 0.0143], ["Ga", 0.1673, 0.6671, 0.0562], ["Ga", 0.3333, 0.0002, 0.0571], ["Ga", 0.1675, 0.1682, 0.0571], ["Ga", 0.3342, 0.5005, 0.0563], ["Ga", 0.4996, 0.8336, 0.0573], ["Ga", 0.5003, 0.3328, 0.0566], ["Ga", 0.667, 0.6665, 0.056], ["Ga", 0.8333, 0.0004, 0.0572], ["Ga", 0.6679, 0.1668, 0.0569], ["Ga", 0.8341, 0.501, 0.0567], ["Ga", 0.9994, 0.8324, 0.0568], ["Ga", 0.0006, 0.3336, 0.0568], ["N", 0.0, 0.5, 0.071], ["N", 0.1667, 0.8333, 0.071], ["N", 0.0, 0.0, 0.071], ["N", 0.1667, 0.3333, 0.071], ["N", 0.3333, 0.6667, 0.071], ["N", 0.3333, 0.1667, 0.071], ["N", 0.5, 0.5, 0.071], ["N", 0.6667, 0.8333, 0.071], ["N", 0.5, 0.0, 0.071], ["N", 0.6667, 0.3333, 0.071], ["N", 0.8333, 0.6667, 0.071], ["N", 0.8333, 0.1667, 0.071], ["Ga", 0.0, 0.5, 0.1139], ["Ga", 0.1667, 0.8333, 0.1139], ["Ga", 0.0, 0.0, 0.1139], ["Ga", 0.1667, 0.3333, 0.1139], ["Ga", 0.3333, 0.6667, 0.1139], ["Ga", 0.3333, 0.1667, 0.1139], ["Ga", 0.5, 0.5, 0.1139], ["Ga", 0.6667, 0.8333, 0.1139], ["Ga", 0.5, 0.0, 0.1139], ["Ga", 0.6667, 0.3333, 0.1139], ["Ga", 0.8333, 0.6667, 0.1139], ["Ga", 0.8333, 0.1667, 0.1139], ["N", 0.1667, 0.6667, 0.1279], ["N", 0.3333, 1.0, 0.1279], ["N", 0.1667, 0.1667, 0.1279], ["N", 0.3333, 0.5, 0.1279], ["N", 0.5, 0.8333, 0.1279], ["N", 0.5, 0.3333, 0.1279], ["N", 0.6667, 0.6667, 0.1279], ["N", 0.8333, 1.0, 0.1279], ["N", 0.6667, 0.1667, 0.1279], ["N", 0.8333, 0.5, 0.1279], ["N", 0.0, 0.8333, 0.1279], ["N", 1.0, 0.3333, 0.1279], ["Ga", 0.1667, 0.6667, 0.1708], ["Ga", 0.3333, 1.0, 0.1708], ["Ga", 0.1667, 0.1667, 0.1708], ["Ga", 0.3333, 0.5, 0.1708], ["Ga", 0.5, 0.8333, 0.1708], ["Ga", 0.5, 0.3333, 0.1708], ["Ga", 0.6667, 0.6667, 0.1708], ["Ga", 0.8333, 1.0, 0.1708], ["Ga", 0.6667, 0.1667, 0.1708], ["Ga", 0.8333, 0.5, 0.1708], ["Ga", 0.0, 0.8333, 0.1708], ["Ga", 1.0, 0.3333, 0.1708], ["N", 0.0, 0.5, 0.1848], ["N", 0.1667, 0.8333, 0.1848], ["N", 0.0, 0.0, 0.1848], ["N", 0.1667, 0.3333, 0.1848], ["N", 0.3333, 0.6667, 0.1848], ["N", 0.3333, 0.1667, 0.1848], ["N", 0.5, 0.5, 0.1848], ["N", 0.6667, 0.8333, 0.1848], ["N", 0.5, 0.0, 0.1848], ["N", 0.6667, 0.3333, 0.1848], ["N", 0.8333, 0.6667, 0.1848], ["N", 0.8333, 0.1667, 0.1848], ["Ga", 0.0, 0.5, 0.2277], ["Ga", 0.1667, 0.8333, 0.2277], ["Ga", 0.0, 0.0, 0.2277], ["Ga", 0.1667, 0.3333, 0.2277], ["Ga", 0.3333, 0.6667, 0.2277], ["Ga", 0.3333, 0.1667, 0.2277], ["Ga", 0.5, 0.5, 0.2277], ["Ga", 0.6667, 0.8333, 0.2277], ["Ga", 0.5, 0.0, 0.2277], ["Ga", 0.6667, 0.3333, 0.2277], ["Ga", 0.8333, 0.6667, 0.2277], ["Ga", 0.8333, 0.1667, 0.2277], ["N", 0.1667, 0.6667, 0.2418], ["N", 0.3333, 1.0, 0.2418], ["N", 0.1667, 0.1667, 0.2418], ["N", 0.3333, 0.5, 0.2418], ["N", 0.5, 0.8333, 0.2418], ["N", 0.5, 0.3333, 0.2418], ["N", 0.6667, 0.6667, 0.2418], ["N", 0.8333, 1.0, 0.2418], ["N", 0.6667, 0.1667, 0.2418], ["N", 0.8333, 0.5, 0.2418], ["N", 0.0, 0.8333, 0.2418], ["N", 1.0, 0.3333, 0.2418], ["H", 0.3333, 1.0, 0.2641], ["H", 0.1667, 0.1667, 0.2641], ["H", 0.3333, 0.5, 0.2641], ["H", 0.5, 0.8333, 0.2641], ["H", 0.6667, 0.6667, 0.2641], ["H", 0.6667, 0.1667, 0.2641], ["H", 0.8333, 0.5, 0.2641], ["H", 0.0, 0.8333, 0.2641], ["H", 1.0, 0.3333, 0.2641], ["O", 0.6255, 0.9773, 0.7083], ["Tb", 0.6275, 0.1853, 0.683], ["O", 0.7331, 0.7972, 0.7218], ["Tb", 0.8864, 0.1954, 0.869], ["O", 0.4303, 0.0431, 0.7132], ["O", 0.6566, 0.0914, 0.8578], ["O", 0.4155, 0.3142, 0.7842], ["O", 0.343, 0.5258, 0.8335], ["O", 0.5899, 0.3408, 0.7125], ["O", 0.1033, 0.3498, 0.858], ["O", 0.1106, 0.6942, 0.7061], ["O", 0.1628, 0.8519, 0.9587], ["O", 0.0387, 0.4309, 0.8081], ["O", 0.0158, 0.0089, 0.9622], ["Ti", 0.1127, 0.6148, 0.8134], ["O", 0.4902, 0.4582, 0.9595], ["O", 0.9687, 0.6434, 0.8143], ["Ti", 0.1644, 0.1664, 0.6738], ["O", 0.3352, 0.6618, 0.6567], ["Tb", 0.7504, 0.667, 0.7626], ["O", 0.6784, 0.7236, 0.9176], ["O", 0.3728, 0.8361, 0.9107], ["O", 0.2314, 0.0724, 0.9029], ["O", 0.9714, 0.6215, 0.9105], ["O", 0.165, 0.489, 0.9102], ["Ti", 0.5721, 0.3903, 0.8037], ["Tb", 0.8305, 0.2848, 0.7891], ["O", 0.8488, 0.862, 0.7882], ["O", 0.8728, 0.3294, 0.912], ["Ti", 0.2279, 0.522, 0.8693], ["O", 0.2362, 0.1902, 0.7123], ["O", 0.1641, 0.448, 0.7029], ["Tb", 0.8212, 0.8091, 0.8361], ["O", 0.1927, 0.162, 0.853], ["O", 0.6477, 0.9707, 0.9104], ["O", 0.2991, 0.1587, 0.6545], ["Ti", 0.9793, 0.3268, 0.6803], ["O", 0.0338, 0.8558, 0.8556], ["O", 0.7037, 0.4373, 0.7714], ["Tb", 0.1741, 0.685, 0.9311], ["O", 0.4547, 0.889, 0.8227], ["O", 0.6497, 0.3566, 0.6546], ["O", 0.4917, 0.0056, 0.6543], ["O", 0.9997, 0.1778, 0.9103], ["O", 0.881, 0.1756, 0.9603], ["O", 0.8296, 0.183, 0.6561], ["Ti", 0.6187, 0.2307, 0.8561], ["Tb", 0.34, 0.8493, 0.6852], ["Tb", 0.9261, 0.5888, 0.8633], ["O", 0.8037, 0.3625, 0.8535], ["O", 0.0122, 0.4991, 0.6551], ["Tb", 0.8005, 0.9637, 0.6867], ["O", 0.4724, 0.58, 0.7043], ["O", 0.6679, 0.1962, 0.748], ["O", 0.8882, 0.1487, 0.7581], ["O", 0.8393, 0.6555, 0.9576], ["O", 0.3064, 0.1432, 0.9599], ["O", 0.3606, 0.6929, 0.9584], ["Tb", 0.6423, 0.5262, 0.6831], ["O", 0.8927, 0.9901, 0.8678], ["Ti", 0.3352, 0.5194, 0.6772], ["O", 0.1531, 0.8001, 0.6539], ["Ti", 0.9219, 0.0547, 0.7857], ["Ti", 0.1492, 0.9958, 0.9409], ["O", 0.8518, 0.3458, 0.7011], ["Ti", 0.7795, 0.4165, 0.7346], ["O", 0.6103, 0.2187, 0.8107], ["O", 0.3796, 0.7499, 0.7232], ["O", 0.4107, 0.6267, 0.8867], ["O", 0.5718, 0.8866, 0.7644], ["O", 0.9755, 0.8831, 0.9138], ["O", 0.5193, 0.2029, 0.8906], ["Ti", 0.807, 0.677, 0.9183], ["Tb", 0.4665, 0.7101, 0.8014], ["O", 0.3843, 0.0802, 0.8435], ["Ti", 0.4425, 0.0355, 0.8105], ["Tb", 0.1747, 0.5887, 0.7435], ["Ti", 0.355, 0.208, 0.8719], ["O", 0.1613, 0.6351, 0.8547], ["O", 0.9059, 0.1492, 0.8166], ["Tb", 0.5056, 0.2903, 0.9337], ["O", 0.9909, 0.1789, 0.6971], ["O", 0.6419, 0.5796, 0.8107], ["Tb", 0.3716, 0.5181, 0.9311], ["O", 0.0073, 0.0148, 0.6572], ["O", 0.5134, 0.3483, 0.8449], ["Ti", 0.5459, 0.0121, 0.7423], ["O", 0.7069, 0.4739, 0.9138], ["O", 0.1705, 0.3305, 0.6553], ["O", 0.6066, 0.7716, 0.8425], ["O", 0.7709, 0.6492, 0.8701], ["Ti", 0.5136, 0.893, 0.9397], ["O", 0.8516, 0.654, 0.6579], ["O", 0.4057, 0.03, 0.7709], ["Ti", 0.0118, 0.6525, 0.6734], ["Tb", 0.1799, 0.3279, 0.8124], ["Ti", 0.8406, 0.447, 0.9337], ["Tb", 0.4113, 0.2012, 0.7408], ["Ti", 0.5513, 0.7527, 0.7315], ["O", 0.0028, 0.4921, 0.959], ["Tb", 0.5105, 0.8697, 0.871], ["O", 0.5407, 0.6411, 0.7614], ["O", 0.9396, 0.447, 0.7535], ["O", 0.6788, 0.8146, 0.6553], ["Ti", 0.06, 0.9964, 0.8769], ["O", 0.6952, 0.3347, 0.9606], ["O", 0.218, 0.4357, 0.7669], ["Tb", 0.5409, 0.5539, 0.8629], ["O", 0.4013, 0.3678, 0.8969], ["O", 0.4558, 0.4809, 0.6539], ["O", 0.2518, 0.6965, 0.7866], ["O", 0.178, 0.3626, 0.9588], ["Tb", 0.111, 0.2609, 0.7389], ["O", 0.8132, 0.5846, 0.7208], ["O", 0.1068, 0.1404, 0.7796], ["Tb", 0.8299, 0.9683, 0.9305], ["O", 0.652, 0.872, 0.9625], ["O", 0.4974, 0.0195, 0.9608], ["Ti", 0.0153, 0.3091, 0.9355]]}, "definitions": "The barrier for holes is the channel's valence edge less the insulator's, and that for electrons is the insulator's conduction edge less the channel's. By our own rule, the glass's valence edge passes over one filled level for every 20 anions, which in oxides usually puts it 0.2 to 0.7 eV under the highest, and with nitrogen can put it further. Its conduction edge passes over up to as many empty levels that are spread over fewer than ten atoms.", "run_times": ["r²SCAN and HSE06 on the channel's crystal in our DFT code (4 atoms): 11 s on 16 vCPUs (Intel Xeon).", "melt, quench and vibrations of the glass with PET-MAD, 6 runs (99 atoms): 1,045 to 2,031 s each on 4 vCPUs (AMD EPYC, Intel Xeon).", "r²SCAN relaxation of the glass in our DFT code, 6 runs (99 atoms): 206 to 1,854 s each on 16 vCPUs (Intel Xeon).", "levels of the glass in our DFT code, once with HSE06 and twice with dielectric-dependent PBE0, 6 runs (99 atoms): 380 to 604 s each on 16 vCPUs (Intel Xeon).", "melt and quench of the insulator on the channel with PET-MAD, 10 runs (287 atoms): 563 to 1,709 s each on 16 vCPUs (AMD EPYC, Intel Xeon).", "r²SCAN relaxation of the stack in our DFT code, 10 runs (377 atoms): 482 to 1,513 s each on 16 vCPUs (Intel Xeon)."]}